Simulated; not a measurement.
{"formula": "TlAlGeS3", "space_group": "P2_1/m", "property": "refractive index and optical absorption", "method": {"name": "r²SCAN by independent particles, moved to HSE06's gap, without excitons, local fields, phonons or spin–orbit coupling", "program": "dft", "known_error": "In our tests on 54 crystals with direct gaps over 1.2 eV, it missed the refractive index measured below the gap by 3% on average, while Abbe numbers were about a quarter too high, and absorption near the edge was often only half the measured."}, "notes": ["If p, d or f levels of Tl form a band edge, spin–orbit coupling mixes them, which can brighten a weak or forbidden transition, though not one that parity forbids, and can shrink the spread between polarisations.", "The onsets share the error of HSE06's gap. In our tests on 56 compounds of Tl, Pb or Bi, HSE06 without spin–orbit coupling missed the measured gap by 0.5 eV on average, and was usually too wide.", "Coordinates of k are in the reciprocal axes of the conventional cell.", "The remaining notes are on the crystal's structure and ground state.", "With spin–orbit coupling a gap in r²SCAN is usually too narrow, so it needn't be nearer the real one than the gap without."], "caution": "Some of these results are doubtful; see the notes after them.", "values": {"refractive_index_at_long_wavelengths": 2.89, "electronic_permittivity": 8.38, "refractive_index_at_589_nm": 3.37, "refractive_index_at_589_nm_by_polarisation": {"nearly perpendicular to the ab plane": 2.76, "at 9° from a": 3.58, "along b": 3.69}, "birefringence_at_long_wavelengths": 0.274, "birefringence_at_589_nm": 0.927, "abbe_number": null, "onset_of_direct_absorption_at_1_per_μm_eV": 1.46, "onset_above_band_gap_eV": 0.35, "onset_of_direct_absorption_at_10_per_μm_eV": 2.3, "direct_absorption_at_589_nm_per_μm": 5.2, "efficiency_of_an_ideal_solar_cell_0.5_μm_thick_by_direct_absorption_percent": 21.1}, "structure": {"cell": {"a": 8.073, "b": 3.593, "c": 10.081, "beta": 110.19}, "sites": [["Tl", "2e", 0.2228, 0.25, 0.2556], ["Al", "2e", 0.6257, 0.25, 0.1481], ["Ge", "2e", 0.1456, 0.25, 0.5592], ["S", "2e", 0.152, 0.25, 0.7917], ["S", "2e", 0.5937, 0.25, 0.9055], ["S", "2e", 0.6422, 0.25, 0.3962]], "relaxed_in": "r²SCAN", "starting_structure": "a calculated one from the Open Quantum Materials Database"}, "ground_state": {"method": "r²SCAN", "program": "dft", "energy_above_hull_meV_per_atom": 59, "magnetic_order": "none"}, "notes_on_the_results": {"notes": ["Every transition is moved up by 0.29 eV, which makes the least direct gap 1.46 eV, as in HSE06. The band gap in HSE06 is 1.11 eV, and without phonons nothing is absorbed between the two.", "The transition across r²SCAN's least direct gap, at a point near k = (0.41, 0, 0.08), is weak: its Kane energy 2|p|²/m is 0.55 eV, as a mean over polarisations. The first transition at that point whose mean Kane energy is 1 eV or more lies 1.79 eV higher.", "Some polarisation reaches 1 per μm at 1.46 eV, and at 2.07 eV all of them do, a spread of 0.60 eV. The first polarisation lies at 54° from c and the last at 28° from c, 82° apart.", "Up to 8 eV, the mean ε₂, smoothed by 0.1 eV, has a peak of 12 at 4.5 eV.", "Light of 589 nm lies above the direct gap, so the index there is the real part of a complex one, which we haven't tested and which can change fast with the wavelength. The mean index rises by 0.1831 from 656 to 486 nm, for an Abbe number of 13.0, which doesn't count, since the crystal absorbs at or near those wavelengths.", "Sunlight (AM1.5G) offers 44.0 mA/cm² above the band gap of 1.11 eV, of which a film 500 nm thick on a mirror, with no reflection at its front, absorbs 28.5 by direct transitions. With only the radiative loss of a perfect absorber with that gap, a film's efficiency would be 21.1%. With so indirect a gap a real film also absorbs with a phonon's help, as silicon does, and could be far more efficient.", "Spin–orbit coupling, which is left out, narrows the band gap by 0.19 eV, but hardly changes the least direct one.", "The remaining notes are on the crystal's structure and ground state.", "Without spin–orbit coupling, a narrow gap in r²SCAN of a compound of Sb, Te, Hg or Tl can be too wide as well as too narrow."]}, "run_times": {"this_property": ["HSE06 single point with band energies (12 atoms, 70 k-points, bands at 10 k-points): 29 s on 16 vCPUs (Intel Xeon).", "r²SCAN single point with independent-particle optics (12 atoms, 60 k-points, 30-point k-mesh for the optics, 100 bands, k·p interpolation between the k-points): 39 s on 4 vCPUs (Intel Xeon).", "r²SCAN single point with independent-particle optics (12 atoms, 60 k-points, 1 k-point for the optics, 18 empty bands): 19 s on 4 vCPUs (Intel Xeon).", "Together these used 12 vCPU-minutes."]}}